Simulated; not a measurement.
{"conductor": "WC (WC type)", "space_group": "P-6m2 (187)", "shape": "a free-standing wire along [2-1-10]", "atoms_in_the_bare_cut's_repeat": "W4C4", "nominal_diameter_nm_at_r²SCAN's_lattice": 0.6, "series": ["The wires of WC (WC type) along [2-1-10]"], "about": "The ballistic conductance counts the channels that are open along the current, with the atoms at rest. It's the most that this perfect periodic structure could pass, with ideal contacts, and isn't a resistivity: a real line conducts far less once it's longer than a mean free path, and roughness can scatter its surface's states most.", "method": "Plane-wave PAW DFT in VASP, in r²SCAN, PBEsol, RPBE and PBEsol+SOC, at 450 eV, with the datasets C and W_sv, about 11 Å of vacuum and no dipole correction. The structure is r²SCAN's, and in PBEsol and RPBE it's scaled evenly to that method's own bulk volume, without being relaxed again. PBEsol+SOC adds spin–orbit coupling to PBEsol's converged potential, without further self-consistency. The self-consistent run, which gives the work function, has a Gaussian smearing of 0.06 eV, and k-points that span 60 Å or more. In its fixed potential we took the bands and their slopes at 117 k-points in r²SCAN, on a mesh that is 6 times as fine near the Fermi level. Our own script then continued each level linearly across its cell of that mesh, found the chemical potential at 300 K, and averaged the number of open channels over the electrons' energies. The bulk's values are calculated likewise, along the same direction. The nominal diameter and cross-section are those of a cylinder that holds the conductor's atoms at the bulk's mean volume for an atom. The excess energy is at 0 K, over as much of the bulk crystal as its atoms make. 1 fΩ m² is 10⁻¹⁵ Ω m², and one quantum is 77.5 µS.", "structure_found_by": "Of the round cuts of about this diameter through the crystal, we took the one that breaks the fewest bonds for its girth and keeps near the formula, by a count of bonds and not by DFT. It keeps r²SCAN's bulk lattice along its axis, in the shortest repeat. PBEsol relaxed all its atoms, both as cut and from a shaken start with no symmetry. The shaken one ended no lower, to within 5 meV, so r²SCAN then relaxed the other. Longer repeats and other packings weren't searched, so it needn't be the lowest form, and a real wire might reconstruct or break up. r²SCAN's relaxation has 0.1 eV of smearing, and k-points that span 40 Å or more. With those it also tried a start with parallel moments and one with mixed signs. No moment of 0.1 μB stayed that lowers the cell by 3 meV, so the final runs start with no spin. r²SCAN was also searched again with its final run's settings, from parallel and mixed moments, and the lowest settled state is taken if it's over 3 meV lower, in that method alone and with no further relaxation.", "tests": "Our sums gave free electrons' exact conductance within 1% in one, two and three dimensions, but they can miscount at a node or a small gap, usually upwards, unless the mesh there is very fine. Several metals' bulk conductances are within about 1% of those that a second code, our DFT code, gave by another method, and CoSi's and CuAl2's within 3%. A finer mesh moved most tested bulks' by at most about 1%. In six wires, of Cu, Ru, Mo, NiAl, CoSi and NbAs, a cutoff of 600 eV, 5 Å more vacuum or denser k-points in the self-consistent run moved r²SCAN's conductance by at most 1.3%, its excess energy by 0.2% and its work function by 0.09 eV (2%). Two other settings matter more. ", "lab_check": "The conductance hasn't been checked against measurements. The work functions missed our check, on 24 clean faces of ten elements, in films of 1.5 nm or more, against Derry, Kern and Worth's recommended values (as arXiv:1902.07811 quotes them). On average r²SCAN's were 0.28 eV (5.9%) off, PBEsol's 0.20 eV (4.2%) and RPBE's 0.41 eV (8.7%), mostly too low, where our mark was 5%. Their changes between faces were 38 to 43% off, against a mark of 35%, though about 89% had the right sign.", "results": {"r²SCAN": {"ballistic_conductance_along": {"[2-1-10]": {"in_quanta_of_2e2_over_h": 4.0, "per_area_of_the_cross_section_per_fOhm_m2": 1.08, "the_bulk's_per_fOhm_m2": 0.264, "over_the_bulk's": 4.09, "quanta_with_the_chemical_potential_shifted_by_eV": {"-0.2": 3.77, "-0.1": 4.45, "+0.1": 3.6, "+0.2": 2.26}, "conductivity_over_the_bulk's_if_all_states_had_one_lifetime": 5.27}}, "density_of_states_at_the_chemical_potential_per_eV_and_atom_of_the_conductor": 0.369, "the_bulk's_density_of_states": 0.135, "work_function_eV": 4.8, "excess_energy_eV_per_atom": 1.735, "excess_energy_per_nominal_surface_J_m2": 4.02}, "PBEsol": {"lengths_scaled_by": 0.9952, "ballistic_conductance_along": {"[2-1-10]": {"in_quanta_of_2e2_over_h": 4.28, "per_area_of_the_cross_section_per_fOhm_m2": 1.17, "the_bulk's_per_fOhm_m2": 0.303, "over_the_bulk's": 3.85, "quanta_with_the_chemical_potential_shifted_by_eV": {"-0.2": 3.56, "-0.1": 5.03, "+0.1": 2.79, "+0.2": 3.84}, "conductivity_over_the_bulk's_if_all_states_had_one_lifetime": 3.88}}, "density_of_states_at_the_chemical_potential_per_eV_and_atom_of_the_conductor": 0.681, "the_bulk's_density_of_states": 0.15, "work_function_eV": 4.76, "excess_energy_eV_per_atom": 1.816, "excess_energy_per_nominal_surface_J_m2": 4.24}, "RPBE": {"lengths_scaled_by": 1.0065, "ballistic_conductance_along": {"[2-1-10]": {"in_quanta_of_2e2_over_h": 4.22, "per_area_of_the_cross_section_per_fOhm_m2": 1.12, "the_bulk's_per_fOhm_m2": 0.275, "over_the_bulk's": 4.09, "quanta_with_the_chemical_potential_shifted_by_eV": {"-0.2": 3.44, "-0.1": 5.14, "+0.1": 2.95, "+0.2": 3.41}, "conductivity_over_the_bulk's_if_all_states_had_one_lifetime": 4.55}}, "density_of_states_at_the_chemical_potential_per_eV_and_atom_of_the_conductor": 0.591, "the_bulk's_density_of_states": 0.151, "work_function_eV": 4.59, "excess_energy_eV_per_atom": 1.537, "excess_energy_per_nominal_surface_J_m2": 3.51}, "PBEsol+SOC": {"lengths_scaled_by": 0.9952, "ballistic_conductance_along": {"[2-1-10]": {"in_quanta_of_2e2_over_h": 3.51, "per_area_of_the_cross_section_per_fOhm_m2": 0.957, "the_bulk's_per_fOhm_m2": 0.298, "over_the_bulk's": 3.21, "quanta_with_the_chemical_potential_shifted_by_eV": {"-0.2": 4.4, "-0.1": 4.15, "+0.1": 3.29, "+0.2": 3.12}, "conductivity_over_the_bulk's_if_all_states_had_one_lifetime": 3.66}}, "density_of_states_at_the_chemical_potential_per_eV_and_atom_of_the_conductor": 0.643, "the_bulk's_density_of_states": 0.156}}, "agreement_on_the_conductance_per_area": {"[2-1-10]": {"range_across_methods_as_percent_of_their_mean": 19, "it_is": "above the bulk's in every method"}}, "inside_the_wire": {"about": "In r²SCAN. The shares of the conductance along [2-1-10] weigh each state by its projections on the atoms' spheres, which favour d orbitals.", "a_bond_joins_atoms_of_the_ideal_cut_within_A": 2.64, "percent_of_the_bulk's_bonds_lost": 33, "mean_change_in_a_bond's_length_percent": -5.0, "widest_distance_across_between_nuclei_A": 5.3, "percent_of_atoms_that_lost_a_bond": 88, "percent_of_the_conductance_on_those": 99}, "structure_in_r²SCAN": {"repeat_A": [[2.9164, 0.0, 0.0]], "currents'_directions": {"[2-1-10]": [1.0, 0.0, 0.0]}, "atoms_A": [["C", 0.0, 4.2, 6.818], ["W", 0.0, 2.867, 8.407], ["W", 1.458, 2.692, 6.089], ["C", 1.458, 4.2, 9.062], ["W", 0.0, 5.533, 8.406], ["W", 1.458, 5.708, 6.089], ["C", 0.0, 1.547, 6.663], ["C", 0.0, 6.853, 6.663]]}, "run_times": ["r²SCAN relaxation of a bulk crystal, in VASP, 2 runs (2 atoms): 16 to 41 s each on 16 vCPUs (AMD EPYC, Intel Xeon).", "r²SCAN bands of a bulk crystal, in VASP (2 atoms): 1,062 s on 16 vCPUs (AMD EPYC).", "PBEsol relaxation of a bulk crystal, in VASP, 2 runs (2 atoms): 11 to 50 s each on 16 vCPUs (AMD EPYC, Intel Xeon).", "PBEsol bands of a bulk crystal, in VASP (2 atoms): 257 s on 16 vCPUs (AMD EPYC).", "RPBE relaxation of a bulk crystal, in VASP, 2 runs (2 atoms): 10 to 38 s each on 16 vCPUs (AMD EPYC, Intel Xeon).", "RPBE bands of a bulk crystal, in VASP (2 atoms): 310 s on 16 vCPUs (AMD EPYC).", "PBEsol bands with spin–orbit coupling of a bulk crystal, in VASP (2 atoms): 1,563 s on 16 vCPUs (AMD EPYC).", "PBEsol relaxation of a wire, in VASP, 2 runs (8 atoms): 93 to 214 s each on 16 vCPUs (AMD EPYC, Intel Xeon).", "r²SCAN relaxation of a wire, in VASP (8 atoms): 136 s on 16 vCPUs (AMD EPYC).", "r²SCAN single point of a wire, in VASP, 4 runs (8 atoms): 240 to 825 s each on 16 vCPUs (AMD EPYC, Intel Xeon).", "r²SCAN bands of a wire, in VASP (8 atoms): 551 s on 16 vCPUs (AMD EPYC).", "r²SCAN single point of a bulk crystal, in VASP (2 atoms): 106 s on 16 vCPUs (AMD EPYC).", "PBEsol bands of a wire, in VASP (8 atoms): 541 s on 16 vCPUs (AMD EPYC).", "PBEsol single point of a bulk crystal, in VASP (2 atoms): 32 s on 16 vCPUs (AMD EPYC).", "RPBE bands of a wire, in VASP (8 atoms): 273 s on 16 vCPUs (Intel Xeon).", "RPBE single point of a bulk crystal, in VASP (2 atoms): 48 s on 16 vCPUs (AMD EPYC).", "PBEsol bands with spin–orbit coupling of a wire, in VASP (8 atoms): 1,439 s on 16 vCPUs (AMD EPYC)."]}